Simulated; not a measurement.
{"formula": "BaMg2Si2O7", "space_group": "C2/c", "property": "Seebeck coefficient against doping and temperature", "of": {"carriers": "holes"}, "method": {"name": "Boltzmann equation at a constant relaxation time, on r²SCAN's bands with spin–orbit coupling", "program": "The DFT code and BoltzTraP2 26.3.1", "known_error": "In our only tests with gaps over 1 eV in r²SCAN, on three oxides and TiCoSb, whose gaps reach 2.2 eV, it fell short of all 14 measured coefficients, typically by a third. Our checks add no k-points between the lines that a note describes, so a value can occasionally be off by several times what they show, above all where many bands cross near an edge, as in a supercell."}, "notes": ["Each mass is that of one parabolic band with as many holes and the same conductivity or Seebeck coefficient.", "The values without an axis are for grains of all orientations side by side. In so low a symmetry the axes are the conductivity's principal ones, which are found anew at each doping and temperature.", "While one sign of carrier conducts, the coefficient depends on how the relaxation time changes with energy, and not on its length. The second set of values has scattering in proportion to the density of states, which in doped crystals missed measurements by more, nearly always falling short, and sometimes had the wrong sign.", "The highest power factor is sought among the dopings of 10¹⁷ to 10²¹ per cm³ that give the coefficient the carriers' own sign, and leave the Fermi level within 0.5 eV of the gap.", "Doping only moves the Fermi level in the static crystal's bands, which is crude at 10²¹ per cm³. Phonon drag and polarons are left out, and whether the crystal can be so doped or so heated isn't calculated.", "The remaining notes are on the crystal's structure and ground state.", "The gap in r²SCAN is typically 20 to 30% too narrow, by our tests."], "caution": "Some of these results are doubtful; see the notes after them.", "structure": {"cell": {"a": 7.245, "b": 12.688, "c": 13.755, "beta": 90.21}, "sites": [["Ba", "8f", 0.1996, 0.0179, 0.1204], ["Mg", "4e", 0, 0.2293, 0.25], ["Mg", "4e", 0, 0.7691, 0.25], ["Mg", "8f", 0.0391, 0.235, 0.5095], ["Si", "8f", 0.1762, 0.3957, 0.6207], ["Si", "8f", 0.2142, 0.3729, 0.1337], ["O", "8f", 0.0049, 0.3204, 0.8654], ["O", "8f", 0.0762, 0.2741, 0.1138], ["O", "8f", 0.0911, 0.483, 0.1204], ["O", "8f", 0.1148, 0.1158, 0.9408], ["O", "8f", 0.1704, 0.1151, 0.2957], ["O", "8f", 0.222, 0.1418, 0.7536], ["O", "8f", 0.2514, 0.1394, 0.486]], "relaxed_in": "r²SCAN", "starting_structure": "a measured one from the Crystallography Open Database"}, "values": {"net_doping_per_cm3": [1e+18, 1e+19, 1e+20, 1e+21], "seebeck_coefficient_microvolt_per_K": {"300 K": [743, 544, 346, 153], "600 K": [814, 616, 418, 222], "900 K": [856, 657, 459, 262]}, "seebeck_coefficient_with_scattering_by_density_of_states_microvolt_per_K": {"300 K": [716, 518, 319, 124], "600 K": [791, 592, 394, 199], "900 K": [837, 638, 440, 244]}, "seebeck_coefficient_by_axis_microvolt_per_K": {"best conducting": {"300 K": [null, null, null, null], "600 K": [null, null, null, null], "900 K": [null, null, null, null]}, "second": {"300 K": [738, 540, 341, 141], "600 K": [799, 601, 402, 205], "900 K": [836, 638, 440, 242]}, "third": {"300 K": [791, 593, 396, 213], "600 K": [854, 656, 458, 259], "900 K": [888, 689, 491, 292]}}, "conductivity_over_relaxation_time_1e18_per_ohm_m_s": {"300 K": [0.0021, 0.021, 0.21, 1.7], "600 K": [null, null, null, null], "900 K": [null, null, null, null]}, "conductivity_over_relaxation_time_by_axis_1e18_per_ohm_m_s": {"best conducting": {"300 K": [null, null, null, null], "600 K": [null, null, null, null], "900 K": [null, null, null, null]}, "second": {"300 K": [0.0025, 0.025, 0.25, 2.1], "600 K": [0.0014, 0.014, 0.14, 1.2], "900 K": [0.00094, 0.0094, 0.093, 0.87]}, "third": {"300 K": [0.00049, 0.0049, 0.049, 0.47], "600 K": [0.00043, 0.0043, 0.043, 0.42], "900 K": [0.00037, 0.0037, 0.037, 0.37]}}, "fermi_level_below_the_valence_band_top_eV": {"300 K": [-0.18, -0.12, -0.06, 0.01], "600 K": [-0.41, -0.29, -0.17, -0.04], "900 K": [-0.65, -0.47, -0.29, -0.11]}, "conductivity_mass_in_electron_masses": {"300 K": [13, 13, 14, 16], "600 K": [null, null, null, null], "900 K": [null, null, null, null]}, "seebeck_mass_in_electron_masses": {"300 K": [6.9, 6.9, 6.8, 6.3], "600 K": [6.0, 6.0, 6.0, 5.8], "900 K": [5.5, 5.5, 5.5, 5.4]}, "highest_power_factor_over_relaxation_time_1e10_W_per_m_K2_s": {"300 K": 4.2, "600 K": null, "900 K": null}, "doping_at_that_power_factor_per_cm3": {"300 K": 7e+20, "600 K": null, "900 K": null}, "seebeck_coefficient_at_that_power_factor_microvolt_per_K": {"300 K": 187, "600 K": null, "900 K": null}, "gap_of_these_bands_eV": 5.45}, "ground_state": {"method": "r²SCAN", "program": "dft", "energy_above_hull_meV_per_atom": 3, "magnetic_order": "none"}, "notes_on_the_results": {"notes": ["The holes are so heavy that they may hop rather than move in bands, which the calculation assumes.", "The bands have a gap of 5.45 eV, against a gap of 5.45 eV without spin–orbit coupling.", "The sums count the calculated bands' states within 1.2 eV of the band edges, with BoltzTraP2's limit on the Fermi function's argument (fd._FD_XMAX) set to 60. For the second set, our script finds the mean squared velocity at each energy in bins of 0.005 meV, on up to eight randomly shifted k-meshes.", "BoltzTraP2 interpolated the bands from 520 k-points that symmetry leaves distinct, and misses further points near the edges by about 2 meV. The crystal's lattice planes lie up to 13.8 Å apart, so each k-point near a band edge was put on a line of 16 across the zone, at right angles to those planes. As a check, the sums were repeated with lines of half as many, and with a Fourier series that is smoother from one line to the next, each time with other random shifts. That changes the given tables of Seebeck coefficients and conductivities by 5% or less, with a coefficient's size taken as at least 86 μV/K and at most 500. Any that it changes by over 5%, or doesn't give, is null, as is an axis's coefficient wherever its conductivity is. So is any mass or power factor that rests on one, or itself changes by over 10%, or whose best doping isn't settled."]}, "run_times": {"this_property": ["r²SCAN+SOC single point with band energies, 3 runs (48 atoms, 16 k-points): from 82 s (bands at 22 k-points) to 4.0 min (bands at 82 k-points) on 16 vCPUs (Intel Xeon), summing to 8.5 min.", "r²SCAN+SOC single point with band energies, 4 runs (48 atoms, 16 k-points): from 5.4 min (bands at 100 k-points) to 9.4 min (bands at 99 k-points) on 16 vCPUs (Intel Xeon), summing to 27 min.", "BoltzTraP2, band interpolation and Boltzmann transport, 3 runs (48 atoms, 31 bands): from 20 s (262 irreducible k-points) to 28 s (520 irreducible k-points) on 4 vCPUs (Intel Xeon), summing to 75 s.", "Together these used 9.6 vCPU-hours."]}}